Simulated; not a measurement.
{"formula": "Li6WN4", "space_group": "P4_2/nmc", "property": "Seebeck coefficient against doping and temperature", "of": {"carriers": "holes"}, "method": {"name": "Boltzmann equation at a constant relaxation time, on HSE06's bands with spin–orbit coupling, as our own script fitted them to its levels and r²SCAN's", "program": "The DFT code and BoltzTraP2 26.3.1", "known_error": "In our only tests with gaps over 1 eV in r²SCAN, on three oxides and TiCoSb, whose gaps reach 2.2 eV, it fell short of all 14 measured coefficients, typically by a third."}, "notes": ["BoltzTraP2 interpolated the bands from 103 k-points that symmetry leaves distinct, and misses further points near the edges by about 2 meV.", "Each mass is that of one parabolic band with as many holes and the same conductivity or Seebeck coefficient.", "The values without an axis are for grains of all orientations side by side.", "While one sign of carrier conducts, the coefficient depends on how the relaxation time changes with energy, and not on its length. The second set of values has scattering in proportion to the density of states, which in doped crystals missed measurements by more, nearly always falling short, and sometimes had the wrong sign.", "Doping only moves the Fermi level in the static crystal's bands, which is crude at 10²¹ per cm³. Phonon drag and polarons are left out, and whether the crystal can be so doped or so heated isn't calculated.", "The remaining notes are on the crystal's structure and ground state.", "The gap in r²SCAN is typically 20 to 30% too narrow, by our tests."], "values": {"net_doping_per_cm3": [1e+18, 1e+19, 1e+20, 1e+21], "seebeck_coefficient_microvolt_per_K": {"300 K": [592, 395, 208, 89], "600 K": [710, 512, 318, 153], "900 K": [778, 580, 384, 200]}, "seebeck_coefficient_with_scattering_by_density_of_states_microvolt_per_K": {"300 K": [531, 334, 149, 19], "600 K": [625, 427, 233, 69], "900 K": [689, 490, 294, 114]}, "seebeck_coefficient_by_axis_microvolt_per_K": {"a": {"300 K": [590, 393, 205, 86], "600 K": [704, 506, 313, 147], "900 K": [770, 572, 375, 191]}, "c": {"300 K": [629, 432, 242, 111], "600 K": [763, 565, 370, 201], "900 K": [840, 642, 445, 259]}}, "conductivity_over_relaxation_time_1e18_per_ohm_m_s": {"300 K": [0.018, 0.18, 1.8, 14], "600 K": [0.015, 0.15, 1.5, 13], "900 K": [0.012, 0.12, 1.2, 11]}, "conductivity_over_relaxation_time_by_axis_1e18_per_ohm_m_s": {"a": {"300 K": [0.026, 0.26, 2.5, 19], "600 K": [0.02, 0.2, 2.0, 17], "900 K": [0.016, 0.16, 1.6, 14]}, "c": {"300 K": [0.0034, 0.034, 0.36, 4.2], "600 K": [0.004, 0.04, 0.4, 4.3], "900 K": [0.0042, 0.042, 0.42, 4.3]}}, "fermi_level_below_the_valence_band_top_eV": {"300 K": [-0.11, -0.05, 0.01, 0.13], "600 K": [-0.29, -0.17, -0.05, 0.1], "900 K": [-0.51, -0.33, -0.15, 0.05]}, "conductivity_mass_in_electron_masses": {"300 K": [1.5, 1.5, 1.6, 2.0], "600 K": [1.9, 1.9, 1.9, 2.2], "900 K": [2.4, 2.4, 2.4, 2.7]}, "seebeck_mass_in_electron_masses": {"300 K": [2.2, 2.2, 2.2, 3.1], "600 K": [2.7, 2.7, 2.7, 3.1], "900 K": [3.0, 3.0, 3.0, 3.2]}, "highest_power_factor_over_relaxation_time_1e10_W_per_m_K2_s": {"300 K": 11, "600 K": 30, "900 K": 42}, "doping_at_that_power_factor_per_cm3": {"300 K": 1e+21, "600 K": 1e+21, "900 K": 1e+21}, "seebeck_coefficient_at_that_power_factor_microvolt_per_K": {"300 K": 89, "600 K": 153, "900 K": 200}, "with_a_coefficient_of_at_least_100_microvolt_per_K": {"highest_power_factor_over_relaxation_time_1e10_W_per_m_K2_s": {"300 K": 10}, "doping_at_that_power_factor_per_cm3": {"300 K": 7e+20}, "seebeck_coefficient_at_that_power_factor_microvolt_per_K": {"300 K": 101}}, "gap_of_these_bands_eV": 4.29}, "structure": {"origin_choice": 2, "cell": {"a": 6.645, "c": 4.889}, "sites": [["Li", "4d", 0.25, 0.25, 0.1701], ["Li", "8f", 0.537, 0.463, 0.25], ["W", "2a", 0.75, 0.25, 0.75], ["N", "8g", 0.25, 0.5087, 0.4499]], "relaxed_in": "r²SCAN", "starting_structure": "a calculated one from the Materials Project"}, "ground_state": {"method": "r²SCAN", "program": "dft", "energy_above_hull_meV_per_atom": 0, "magnetic_order": "none"}, "notes_on_the_results": {"notes": ["The bands are r²SCAN's, corrected by a fit to HSE06's own levels at 46 k-points. Near the edges the fit misses a point that is left out of it by about 7 meV, on average.", "The bands have a gap of 4.29 eV, against a gap of 3.56 eV in r²SCAN with spin–orbit coupling.", "Within 0.3 eV of their top, the valence bands have maxima at Γ (one valley) and at R (2 valleys, 0.18 eV lower). Near the conduction band's bottom the fit misses one of HSE06's own levels by 34 meV. Valleys with a barrier of under 15 meV between them count as one.", "The highest power factor is sought among the dopings of 10¹⁷ to 10²¹ per cm³ that give the coefficient the carriers' own sign, and leave the Fermi level within 0.5 eV of the gap. At 300, 600 and 900 K it is still rising at one of those limits. At 300 K its coefficient is under 100 μV/K in size, so the carriers' own conduction of heat would leave a poor thermoelectric."]}, "run_times": {"this_property": ["r²SCAN+SOC single point with band energies, 5 runs (22 atoms, 48 k-points): from 6 s (bands at 7 k-points) to 34 s (bands at 106 k-points) on 16 vCPUs (Intel Xeon), summing to 74 s.", "Gaussian-process model of a hybrid's correction to the bands, 3 runs: 1 to 2 s each on 4 vCPUs (Intel Xeon), summing to 4 s.", "HSE06+SOC single point with band energies, 2 runs (22 atoms, 16 k-points, light settings): 1.7 min (bands at 22 k-points) and 2.2 min (bands at 17 k-points) on 16 vCPUs (Intel Xeon).", "BoltzTraP2, band interpolation and Boltzmann transport (22 atoms, 14 bands, 103 irreducible k-points): 5 s on 4 vCPUs (Intel Xeon).", "BoltzTraP2, band interpolation and search for valleys (22 atoms, 14 bands, 103 irreducible k-points): 2 s on 4 vCPUs (Intel Xeon).", "Together these used 84 vCPU-minutes."]}}